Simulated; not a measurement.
{"formula": "Ce2NSBr2", "space_group": "Pmc2_1", "property": "relaxed structure and formation energy", "method": {"name": "r²SCAN+rVV10", "program": "dft", "known_error": "On layered crystals in our tests, it missed measured formation enthalpies by 0.08 eV per atom and volumes by 1.9% on average. Its competing phases and elements may have used any of our builds. Put on one zero, their energies agreed within 0.13 meV per atom in nine of ten, but about one magnetic run in fifty ended in another state."}, "notes": ["The hull is built from a list of measured and predicted phases of these elements, in the same method. Most of those were relaxed by a learned potential and then loosely by DFT, which in a few left the potential's cell as it was.", "A label such as Ce1 counts that element's sites, in the structure's order.", "Our list of phases has no other structure of this formula, so none was compared.", "r²SCAN leaves the 4f electron of trivalent Ce at the Fermi level, which can make an insulator a metal. A partly filled 4f shell has several states in r²SCAN, and a calculation can end in one that is up to 0.1 eV per atom above the lowest.", "Its gap is called direct or indirect in the zone of the magnetic cell, which is twice as large as the crystal's primitive cell and folds its bands.", "Beside the open 4f shell of trivalent Ce, Eu or Yb, the gap in r²SCAN+rVV10 usually opens at the 4f levels, and was 4 to 8 times too narrow in our tests on five oxides.", "r²SCAN+rVV10 can choose the wrong magnetic order, or give one to a crystal that really has none.", "The moment on Ce is the spin alone, without the orbital moment, which opposes the spin and is usually larger."], "values": {"formation_energy_eV_per_atom": -2.042, "energy_above_hull_meV_per_atom": 112, "cohesive_energy_eV_per_atom": 5.3, "band_gap_eV": 0.09, "gap_is_direct": true, "least_direct_gap_eV": 0.09, "density_g_per_cm3": 5.3, "volume_Å3_per_atom": 25.4, "magnetic_order": "antiferromagnetic", "kind_of_order_is_decided_in_this_method": true, "net_moment_μB_per_formula_unit": 0.0, "dimensions_of_bonding": 2, "is_polar": true, "nearest_neighbours_Å": {"Ce–N": 2.25, "Ce–S": 2.76, "Ce–Br": 2.89}, "neighbours": {"Ce1": "2 N at 2.52 and 2.53 Å (133° apart), 4 S (2 at 2.83 and 2 at 2.96 Å) and 2 Br at 3.09 Å", "Ce2": "2 N at 2.25 Å (123° apart), 1 S at 2.76 Å and 3 Br (1 at 2.89 and 2 at 2.96 Å) [1 more S at 3.42 Å]", "N": "4 Ce (2 at 2.25, 1 at 2.52 and 1 at 2.53 Å)", "S": "5 Ce (1 at 2.76, 2 at 2.83 and 2 at 2.96 Å)", "Br1": "2 Ce at 2.96 Å (84° apart)", "Br2": "3 Ce (1 at 2.89 and 2 at 3.09 Å)"}, "shortest_distances_of_other_pairs_Å": {"Ce–Ce": 3.84}, "lowest_mixture_of_other_formulas": [{"formula": "CeNBr", "space_group": "P4/nmm", "share_of_atoms": 0.5, "formation_energy_eV_per_atom": -1.99, "structure_is_by_analogy": true}, {"formula": "CeSBr", "space_group": "Pbca", "share_of_atoms": 0.5, "formation_energy_eV_per_atom": -2.319, "structure_is_from": "the Materials Project"}], "energy_above_that_mixture_meV_per_atom": 112}, "structure": {"cell": {"a": 3.967, "b": 10.654, "c": 7.211}, "sites": [["Ce", "2a", 0, 0.0735, 0], ["Ce", "2b", 0.5, 0.2274, 0.4011], ["N", "2a", 0, 0.1369, 0.3363], ["S", "2b", 0.5, 0.0625, 0.6959], ["Br", "2a", 0, 0.3995, 0.5678], ["Br", "2b", 0.5, 0.2961, 0.0134]], "relaxed_in": "r²SCAN+rVV10", "before_relaxation": {"source": "a calculated one from the Alexandria database", "space_group": "Pmc2_1", "cell": {"a": 3.996, "b": 11.457, "c": 7.194}, "sites": [["Ce", "2a", 0, 0.0639, 0], ["Ce", "2b", 0.5, 0.2132, 0.3983], ["N", "2a", 0, 0.1224, 0.335], ["S", "2b", 0.5, 0.0589, 0.6954], ["Br", "2a", 0, 0.3845, 0.5318], ["Br", "2b", 0.5, 0.2738, 0.0079]]}}, "notes_on_the_results": {"notes": ["DFT reaches this structure both by itself and after a learned potential has taken the relaxation's first steps. No distortion of lower symmetry was looked for, except any that an order of spins or orbitals brings, so the crystal may be unstable against one.", "Through its 2 N, 4 S and 2 Br, Ce1 shares faces with 4 Ce, edges with 4 Ce, and corners with 6 Ce. Through its 2 N, 1 S and 3 Br, Ce2 shares edges with 6 Ce, and corners with 2 Ce (Ce–S–Ce 123°).", "The strongest bonds, judged by their lengths, form layers, and the shortest contact between those is Br–Br at 3.82 Å.", "The formation energy is relative to fcc Ce, N₂ molecules, orthorhombic S₈ and solid Br₂."]}, "run_times": {"relaxation_and_ground_state": ["The learned potential PET-MAD, first guess at the structure, which DFT may not use (12 atoms): 17 s on 4 vCPUs (Intel Xeon).", "r²SCAN+rVV10 single point, 3 runs (12 atoms): from 36 s (120 k-points, light settings) to 58 s (30 k-points, spin-polarised) on 4 vCPUs (Intel Xeon), summing to 2.3 min.", "r²SCAN+rVV10 single point, 18 runs (spin-polarised, light settings): from 22 s (12 atoms, 135 k-points) to 2.0 min (24 atoms, 72 k-points) on 16 vCPUs, summing to 13 min.", "r²SCAN+rVV10 relaxation, 7 runs (12 atoms, spin-polarised): from 2.2 min (48 k-points, 2 steps) to 11 min (120 k-points, 11 steps) on 16 vCPUs, summing to 46 min.", "r²SCAN+rVV10 relaxation (24 atoms, 160 k-points, spin-polarised, 6 steps): 73 min on 32 vCPUs (Intel Xeon).", "r²SCAN+rVV10 single point, 13 runs (spin-polarised, light settings): from 61 s (12 atoms, 112 k-points) to 23 min (24 atoms, 75 k-points) on 16 vCPUs (Intel Xeon), summing to 53 min.", "r²SCAN+rVV10 single point (24 atoms, 160 k-points, spin-polarised): 48 min on 32 vCPUs (Intel Xeon).", "r²SCAN+rVV10 relaxation, 5 runs (24 atoms, spin-polarised): from 69 s (160 k-points, 2 steps) to 4.5 min (80 k-points, 8 steps) on 16 vCPUs, summing to 12 min.", "r²SCAN+rVV10 relaxation, with its SCF unconverged (24 atoms, 160 k-points, spin-polarised): 31 min on 16 vCPUs (Intel Xeon).", "r²SCAN+rVV10 single point, with its SCF unconverged (24 atoms, 160 k-points, spin-polarised): 27 min on 16 vCPUs (Intel Xeon).", "r²SCAN+rVV10 single point with band energies, 2 runs (24 atoms, 160 k-points, spin-polarised): 3.0 min (bands at 28 k-points) and 7.3 min (bands at 145 k-points) on 16 vCPUs (Intel Xeon).", "Together these used 116 vCPU-hours."]}}